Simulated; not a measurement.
{"formula": "Mg2CdZnSe4", "space_group": "I-42m", "property": "second-order optical susceptibility", "method": {"name": "r²SCAN perturbation theory to third order, for the electrons at low frequency with the ions held, on the structure from r²SCAN+rVV10", "program": "The DFT code, with our own scripts for the figures over directions", "known_error": "In our tests on 17 crystals with gaps over 1.5 eV in r²SCAN, a main entry was typically 15% from the one measured with infrared light and at worst 3 times it, in NaNO₂, and small entries were far rougher."}, "notes": ["The response has local fields but no excitons, and keeps r²SCAN's own gap, which is about 2.3 eV on its k-mesh, though a mesh can miss the band edges.", "d is half of χ⁽²⁾, in Voigt's notation with x, y and z along a, b and c. Symmetry, and Kleinman's at low frequency, gives the entries that aren't listed, and all change sign in the inverted crystal.", "A powder's d is Kurtz and Perry's root mean square over orientations, which ignores phase matching. The largest d is a size, without its sign.", "Miller's ratio is the powder's d over the cube of the mean linear susceptibility.", "A direction in square brackets is a lattice vector's.", "The remaining notes are on the crystal's structure and ground state.", "The gap in r²SCAN+rVV10 is typically 20 to 30% too narrow, by our tests."], "values": {"powder_d_pm_per_V": 9.02, "largest_d_with_pump_and_harmonic_polarised_alike_pm_per_V": 12.3, "light_polarised_for_that_d": "along [221]", "d_pm_per_V": {"d14": -10.7}, "refractive_indices_for_light_polarised": {"across c": 2.295, "along c": 2.259}, "miller_ratio_pm_per_V": 0.121}, "structure": {"cell": {"a": 5.918, "c": 11.706}, "sites": [["Mg", "4d", 0, 0.5, 0.25], ["Cd", "2a", 0, 0, 0], ["Zn", "2b", 0, 0, 0.5], ["Se", "8i", 0.2359, 0.2359, 0.3755]], "relaxed_in": "r²SCAN+rVV10", "starting_structure": "a calculated one from the Alexandria database"}, "ground_state": {"method": "r²SCAN+rVV10", "program": "dft", "energy_above_hull_meV_per_atom": 20, "magnetic_order": "none"}, "run_times": {"this_property": ["r²SCAN DFPT Raman tensors and χ⁽²⁾ with their ground state (8 atoms, 4×4×4 k-mesh, 6×6×6 k-mesh for the density and further k-points of its own for the field's response): 5.1 min on 16 vCPUs (AMD EPYC)."]}}